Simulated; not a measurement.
{"formula": "C13H15FN2O3", "space_group": "P-1", "property": "relaxed structure and formation energy", "method": {"name": "r²SCAN+rVV10", "program": "dft", "known_error": "On molecular and organic crystals with hydrogen in our tests, none with a Hubbard U, it put 14 formation energies 0.1 eV per atom below their measured enthalpies, and made volumes 5% too small, on average. Its competing phases and elements may have used any of our builds. Put on one zero, their energies agreed within 0.13 meV per atom in nine of ten, but about one magnetic run in fifty ended in another state."}, "notes": ["The hull is built from a list of measured and predicted phases of these elements, in the same method. Most of those were relaxed by a learned potential and then loosely by DFT, which in a few left the potential's cell as it was.", "The formation energy leaves out zero-point energy, which matters with so much hydrogen.", "The cohesive energy is relative to free atoms, and not to free molecules.", "An organic compound can lie far above the hull and still keep, since its bonds change only over high barriers.", "The groups are judged by their atoms' distances, and leave out bonds to metals.", "A label such as C1 counts that element's sites, in the structure's order.", "The formation energy is relative to graphite, H₂ molecules, O₂ molecules, N₂ molecules and F₂ molecules.", "Our list of phases has no other structure of this formula, so none was compared.", "In a crystal of molecules, the gap in r²SCAN+rVV10 was typically 35 to 45% narrower than by G₀W₀ in our tests."], "values": {"formation_energy_eV_per_atom": -0.232, "energy_above_hull_meV_per_atom": 284, "cohesive_energy_eV_per_atom": 4.77, "band_gap_eV": 2.47, "gap_is_direct": true, "least_direct_gap_eV": 2.47, "density_g_per_cm3": 1.49, "volume_Å3_per_atom": 8.73, "magnetic_order": "none", "covalent_groups_of_non_metals_per_formula_unit": {"C13H15FN2O3": 1}, "dimensions_of_bonding": 0, "is_polar": false, "nearest_neighbours_Å": {"C–H": 1.08, "O–N": 1.22, "C–O": 1.24, "C–N": 1.35, "C–C": 1.38, "C–F": 1.44}, "neighbours": {"C1": "2 C at 1.39 Å and 1 N at 1.46 Å", "C2, C3, C5 and C10": "1 H at 1.08 Å and 2 C at 1.38 to 1.40 Å (C–C–C 118 to 121°)", "C4 and C12": "2 H at 1.09 to 1.10 Å (108° apart) and 2 C at 1.52 to 1.53 Å (C–C–C 111 to 112°)", "C6": "3 H at 1.09 Å and 1 C at 1.51 Å", "C7 and C11": "2 H at 1.09 to 1.10 Å (107 to 109° apart), 1 N at 1.46 Å and 1 C at 1.52 to 1.53 Å (N–C–C 110 to 111°)", "C8": "3 C (2 at 1.40 and 1 at 1.50 Å)", "C9": "1 F at 1.44 Å and 3 C (1 at 1.51 and 2 at 1.52 Å)", "C13": "1 O at 1.24 Å, 1 N at 1.35 Å and 1 C at 1.50 Å", "H1, H2, H3, H4, H5, H6, H7, H8, H9, H10, H11, H12, H13, H14 and H15": "1 C at 1.08 to 1.10 Å", "O1 and O2": "1 N at 1.22 to 1.23 Å", "O3": "1 C at 1.24 Å", "N1": "2 O at 1.22 and 1.23 Å (124° apart) and 1 C at 1.46 Å", "N2": "3 C (1 at 1.35 and 2 at 1.46 Å)", "F": "1 C at 1.44 Å"}, "lowest_mixture_of_other_formulas": [{"formula": "C", "share_of_atoms": 0.368}, {"formula": "NH3·H2O", "space_group": "Pbca", "share_of_atoms": 0.206, "formation_energy_eV_per_atom": -0.675}, {"formula": "H2O", "space_group": "R-3", "share_of_atoms": 0.176, "formation_energy_eV_per_atom": -1.067, "structure_is_from": "the Materials Project"}, {"formula": "NH4F", "space_group": "P-43m", "share_of_atoms": 0.176, "formation_energy_eV_per_atom": -0.962, "structure_is_from": "our own calculations"}, {"formula": "CH4", "space_group": "I-43m", "share_of_atoms": 0.073, "formation_energy_eV_per_atom": -0.258, "structure_is_from": "the Materials Project"}], "energy_above_that_mixture_meV_per_atom": 284}, "structure": {"cell": {"a": 6.533, "b": 7.855, "c": 12.06, "alpha": 78.7, "beta": 80.45, "gamma": 80.96}, "sites": [["C", "2i", 0.0065, 0.1485, 0.3211], ["C", "2i", 0.038, 0.8804, 0.7818], ["C", "2i", 0.1121, 0.1429, 0.1226], ["C", "2i", 0.1515, 0.3991, 0.824], ["C", "2i", 0.1977, 0.1941, 0.3325], ["C", "2i", 0.2, 0.3587, 0.6179], ["C", "2i", 0.2619, 0.4341, 0.9175], ["C", "2i", 0.3057, 0.1898, 0.1315], ["C", "2i", 0.3025, 0.3893, 0.714], ["C", "2i", 0.3482, 0.212, 0.2371], ["C", "2i", 0.4014, 0.7012, 0.1683], ["C", "2i", 0.5038, 0.7398, 0.264], ["C", "2i", 0.4804, 0.1992, 0.0335], ["H", "2i", 0.0216, 0.5025, 0.8074], ["H", "2i", 0.0795, 0.1207, 0.0418], ["H", "2i", 0.0876, 0.2744, 0.8511], ["H", "2i", 0.0659, 0.4582, 0.6027], ["H", "2i", 0.1875, 0.9172, 0.7885], ["H", "2i", 0.1584, 0.4329, 0.9981], ["H", "2i", 0.2292, 0.2114, 0.4145], ["H", "2i", 0.1467, 0.23, 0.6379], ["H", "2i", 0.2729, 0.8019, 0.1469], ["H", "2i", 0.3131, 0.5643, 0.8928], ["H", "2i", 0.3409, 0.5748, 0.1944], ["H", "2i", 0.3131, 0.3642, 0.54], ["H", "2i", 0.3922, 0.7369, 0.3423], ["H", "2i", 0.4996, 0.2434, 0.2453], ["H", "2i", 0.5504, 0.8713, 0.24], ["O", "2i", 0.1236, 0.8158, 0.4943], ["O", "2i", 0.3121, 0.9294, 0.5853], ["O", "2i", 0.3501, 0.8916, 0.9525], ["N", "2i", 0.1549, 0.8672, 0.5792], ["N", "2i", 0.4455, 0.3054, 0.9343], ["F", "2i", 0.3719, 0.5588, 0.6785]], "relaxed_in": "r²SCAN+rVV10", "before_relaxation": {"source": "a measured one from the Crystallography Open Database", "space_group": "P-1", "cell": {"a": 6.693, "b": 8.257, "c": 12.156, "alpha": 79.48, "beta": 80.51, "gamma": 78.92}, "sites": [["C", "2i", 0.008, 0.1587, 0.3206], ["C", "2i", 0.0286, 0.8752, 0.7804], ["C", "2i", 0.1203, 0.1417, 0.127], ["C", "2i", 0.1743, 0.3859, 0.8243], ["C", "2i", 0.1883, 0.2057, 0.333], ["C", "2i", 0.2487, 0.3442, 0.6195], ["C", "2i", 0.2621, 0.4202, 0.9226], ["C", "2i", 0.3041, 0.1901, 0.1365], ["C", "2i", 0.3315, 0.3775, 0.7198], ["C", "2i", 0.3373, 0.2198, 0.2402], ["C", "2i", 0.3926, 0.7005, 0.1537], ["C", "2i", 0.4728, 0.7366, 0.2537], ["C", "2i", 0.4789, 0.197, 0.0414], ["H", "2i", 0.0594, 0.4735, 0.8073], ["H", "2i", 0.0977, 0.1206, 0.0579], ["H", "2i", 0.1229, 0.2809, 0.8452], ["H", "2i", 0.1281, 0.4248, 0.6055], ["H", "2i", 0.151, 0.9086, 0.7862], ["H", "2i", 0.1605, 0.4136, 0.9894], ["H", "2i", 0.2094, 0.2274, 0.4022], ["H", "2i", 0.2142, 0.2339, 0.6349], ["H", "2i", 0.275, 0.7846, 0.1357], ["H", "2i", 0.2949, 0.5323, 0.9064], ["H", "2i", 0.348, 0.5925, 0.172], ["H", "2i", 0.3511, 0.3526, 0.5543], ["H", "2i", 0.369, 0.7258, 0.3192], ["H", "2i", 0.4611, 0.2496, 0.2472], ["H", "2i", 0.4969, 0.8513, 0.2388], ["O", "2i", 0.1237, 0.8103, 0.4955], ["O", "2i", 0.3022, 0.9122, 0.5889], ["O", "2i", 0.3546, 0.8902, 0.9437], ["N", "2i", 0.1512, 0.8554, 0.5809], ["N", "2i", 0.4473, 0.2997, 0.9441], ["F", "2i", 0.3818, 0.5418, 0.6877]]}}, "measured": ["Measured at an unlisted temperature: a = 6.693 Å, b = 8.257 Å, c = 12.156 Å, α = 79.48°, β = 80.51° and γ = 78.92° (Vardelle et al., Chemical communications (Cambridge, England), 2008; COD 7102992). The relaxed volume is 7.6% smaller. In the measured cell, the relaxed fractional coordinates put the farthest atom 0.46 Å from its measured place."], "notes_on_the_results": {"notes": ["DFT reaches this structure both by itself and after a learned potential has taken the relaxation's first steps. No distortion of lower symmetry was looked for, except any that an order of spins or orbitals brings, so the crystal may be unstable against one.", "Its volume ends 8% smaller than in the measured structure from which it began. The calculation leaves out thermal and zero-point expansion.", "The strongest bonds, judged by their lengths, form separate C₁₃H₁₅O₃N₂F groups, and the shortest contact between those is H–H at 2.17 Å. Between atoms other than H it is N–F at 2.77 Å.", "The NH₄F in the mixture lies 11 meV per atom below a measured form, which is in space group P6_3mc (COD 2107259).", "No moments survive from a start with parallel spins.", "The band gap is direct, at the zone-boundary point k = (0.5, 0.5, 0.5). The valence bands are as high at the zone-boundary point k = (0.5, 0.5, 0), to within 0.01 eV. Here k is in the reciprocal axes of the conventional cell."]}, "run_times": {"relaxation_and_ground_state": ["The learned potential PET-MAD, first guess at the structure, which DFT may not use (68 atoms): 55 s on 4 vCPUs (AMD EPYC).", "r²SCAN+rVV10 single point, 2 runs (68 atoms, 18 k-points, spin-polarised): 16 to 18 s each on 16 vCPUs (AMD EPYC).", "r²SCAN+rVV10 relaxation, 5 runs (68 atoms): from 12 s (18 k-points, 2 steps) to 37 s (80 k-points, 2 steps) on 16 vCPUs (AMD EPYC), summing to 2.2 min.", "r²SCAN+rVV10 single point with band energies, 2 runs (68 atoms, 18 k-points): 17 s (bands at 53 k-points) and 25 s (bands at 105 k-points) on 16 vCPUs (AMD EPYC).", "Together these used 59 vCPU-minutes."]}}